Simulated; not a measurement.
{"formula": "Cu2CdSiTeSe3", "space_group": "Cm", "property": "point defect", "of": {"defect": "Te vacancy"}, "method": {"name": "HSE06 supercell at one k-point, with the atoms held where r²SCAN left them after a search in PBEsol, and corrected for its size", "program": "VASP 6.6.1, with our DFT code for the band gap and the permittivities, and pydefect 0.10.1 for the correction", "known_error": "Seven anion vacancies' levels were 0.5 eV from measured ones on average."}, "notes": ["Charges from +2 to −2 were calculated, in a supercell of 48 atoms whose images lie 10.7 Å apart. There, at one mean-value k-point, away from Γ, VASP relaxed 16 defect structures with PBEsol, and then, with r²SCAN, the best at each charge that the defect held. A relaxation stops, often at its first step in the second functional, once it is predicted to gain under 4 meV more in the first or 8 meV in the second, and that gain is counted. One that runs out of steps may have up to 50 meV left. The size correction (after Kumagai and Oba) uses a static permittivity of 11.2 to 12.0 by axis.", "Only the nearest neighbours are listed, so longer bonds may be left out.", "The remaining notes are on the crystal's structure and ground state.", "r²SCAN puts Cu's and Ag's filled d levels too high, so such a compound's gap is typically 0.6 to 1.1 eV too narrow, and can close."], "caution": "Some of these results are doubtful; see the notes after them.", "values": {"host_band_gap_eV": 1.37, "stable_charges": [2, 0], "transition_levels": [{"charges": "+2/0", "above_valence_band_eV": 0.14, "below_conduction_band_eV": 1.24}]}, "structure": {"cell": {"a": 8.287, "b": 8.237, "c": 6.878, "beta": 126.03}, "sites": [["Cu", "4b", 0, 0.2373, 0], ["Cd", "2a", 0.4943, 0, 0.4776], ["Si", "2a", 0.9767, 0, 0.4798], ["Te", "2a", 0.3524, 0, 0.7599], ["Se", "2a", 0.8913, 0, 0.7448], ["Se", "4b", 0.3576, 0.2779, 0.2237]], "relaxed_in": "r²SCAN", "starting_structure": "a calculated one from the Open Quantum Materials Database"}, "ground_state": {"method": "r²SCAN", "program": "our DFT code", "energy_above_hull_meV_per_atom": 21, "magnetic_order": "none"}, "notes_on_the_results": {"notes": ["VASP then ran HSE06 on five of the defect's structures and on the perfect cell, with the atoms held. Those are the states that were stable in r²SCAN or might become so, and the hybrid hasn't tested any other charge. The valence-band top is the perfect cell's highest level, moved by r²SCAN's step from its k-point to the true top, and the gap of 1.4 eV is HSE06's by our DFT code. These values leave out spin–orbit coupling, which narrows the ground state's gap by 0.06 eV.", "As the Fermi level rises through the gap, the defect's charge goes from +2 to 0. (+2/0) lies 0.14 eV above the valence-band top and 1.24 eV below the conduction-band bottom. It takes more than one electron at once (negative U), and there the charge +1 lies 0.38 eV higher. No negative state was found to be stable in the gap (though the crossing (0/−1) lies only 0.09 eV inside the conduction band).", "Counting from the valence-band top, the study from r²SCAN's energies, in the same gap, has (+2/0) at 0.12 eV; (0/−1) at 1.26 eV.", "At a charge of +2, its nearest Si (at first 2.52 Å away) moves about 0.6 Å outwards, its 2 nearest Cu (at first 2.56 Å away) move about 0.55 Å outwards, and its nearest Cd (at first 2.80 Å away) moves about 0.55 Å outwards. At a charge of 0, one Cd atom nearby moves 1.4 Å towards the site, and then has 1 Si at 2.65 Å, 2 Se at 2.79 Å and 2 Cu at 3.30 Å.", "That near the valence-band top, and at so high a charge, (+2/0) may not lie in the gap at all, given the error of the correction for the cell's size."]}, "run_times": {"this_property": ["Our DFT code, r²SCAN single point (8 atoms, 60 k-points): 6 s on 4 vCPUs (AMD EPYC 9R45).", "Our DFT code, HSE06 single point with band energies (8 atoms, 75 k-points, bands at 3 k-points): 87 s on 16 vCPUs (Intel Xeon 6975P-C).", "Our DFT code, r²SCAN single point with band energies (8 atoms, 5×5×5 k-mesh, bands at 4 k-points): 13 s on 4 vCPUs (Intel Xeon 6975P-C).", "Our DFT code, r²SCAN DFPT Γ-point phonons, permittivity and Born charges with their ground state (8 atoms, 200 k-points, further k-points of its own for the field's response): 3.0 min on 16 vCPUs (AMD EPYC).", "pydefect, finite-size charge corrections, 20 runs: 1 to 3 s each on 4 vCPUs, summing to 45 s.", "Its runs, timed or not, include those on the perfect crystal, and the semilocal search for the defect's structures."]}}